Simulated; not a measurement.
{"formula": "Li2Mg3PuO6", "space_group": "C2/m", "property": "refractive index and optical absorption", "method": {"name": "r²SCAN by independent particles, moved to HSE06's gap, without excitons, local fields, phonons or spin–orbit coupling", "program": "dft", "known_error": "We have no test on magnets, and in our tests on 54 other crystals with direct gaps over 1.2 eV, it missed the refractive index measured below the gap by 3% on average."}, "notes": ["Spin–orbit coupling, which is left out, splits a partly filled f shell, and may change the gap and this spectrum markedly.", "The onsets share the error of HSE06's gap. We have no test on such magnets, and in our tests on four magnetic dioxides of actinides HSE06 missed the measured gap by 0.3 eV on average.", "Coordinates of k are in the reciprocal axes of the conventional cell.", "The remaining notes are on the crystal's structure and ground state.", "A partly filled 5f shell has several states in r²SCAN, and a calculation can end in one that is up to 0.1 eV per atom above the lowest, with another gap and another ranking of the magnetic orders.", "r²SCAN puts the filled 5f levels of plutonium too high and the empty ones too low, so the real gap may be much wider than r²SCAN's, as it was by 1.5 to 2 eV in our tests of three dioxides.", "r²SCAN can choose the wrong magnetic order, or give one to a crystal that really has none."], "caution": "Some of these results are doubtful; see the notes after them.", "structure": {"cell": {"a": 5.274, "b": 9.161, "c": 5.378, "beta": 108.41}, "sites": [["Li", "4g", 0, 0.1654, 0], ["Mg", "2c", 0, 0, 0.5], ["Mg", "4h", 0, 0.3249, 0.5], ["Pu", "2b", 0, 0.5, 0], ["O", "4i", 0.2592, 0, 0.2679], ["O", "8j", 0.2433, 0.1653, 0.7314]], "relaxed_in": "r²SCAN", "starting_structure": "a calculated one from the Alexandria database"}, "values": {"refractive_index_at_long_wavelengths": 1.82, "electronic_permittivity": 3.3, "refractive_index_at_589_nm": 1.84, "refractive_index_at_589_nm_by_polarisation": {"along b": 1.81, "along a": 1.82, "perpendicular to the ab plane": 1.89}, "birefringence_at_long_wavelengths": 0.072, "birefringence_at_589_nm": 0.08, "abbe_number": 45, "onset_of_direct_absorption_at_1_per_μm_eV": 3.69, "onset_above_band_gap_eV": 0.14, "onset_of_direct_absorption_at_10_per_μm_eV": 6.42, "direct_absorption_at_589_nm_per_μm": 0, "efficiency_of_an_ideal_solar_cell_0.5_μm_thick_by_direct_absorption_percent": 0.6}, "ground_state": {"method": "r²SCAN", "program": "dft", "energy_above_hull_meV_per_atom": 62, "magnetic_order": "ferromagnetic", "kind_of_order_is_decided_in_this_method": false}, "notes_on_the_results": {"notes": ["Every transition is moved up by 2.40 eV, which makes the least direct gap 3.64 eV, as in HSE06. The band gap in HSE06 is 3.55 eV, and without phonons nothing is absorbed between the two.", "The transition across r²SCAN's least direct gap, at the zone-boundary point k = (0, 1, 0.5), is forbidden or nearly so: its Kane energy 2|p|²/m is under 0.01 eV. No transition at that point up to 3.0 eV higher has a mean Kane energy of 1 eV.", "Some polarisation reaches 1 per μm at 3.67 eV, and at 4.42 eV all of them do, a spread of 0.75 eV. The first polarisation lies along b and the last at 34° from a, 90° apart. In between, the strongest absorption falls back to 0.05 per μm, at 4.18 eV.", "Up to 11 eV, the mean ε₂, smoothed by 0.1 eV, has peaks of 0.26 at 3.9 eV, 0.29 at 4.5 eV and 3.5 at 8.0 eV.", "The shift exceeds the gap that it corrects, so the strength of the absorption near the edge is uncertain. Where that absorption is strong, the index is uncertain too, even at long wavelengths. In a magnet one shift for all transitions is crude, and those within an ion's own shell, which colour many such crystals, are missing. With Pu, spin–orbit coupling could lower the edge by anything from almost nothing to about 1.2 eV, and no value from this spectrum is corrected for that. If p, d or f levels of Pu form a band edge, spin–orbit coupling mixes them, which can brighten a weak or forbidden transition, though not one that parity forbids, and can shrink the spread between polarisations. r²SCAN misplaces the f levels of Pu, so the transitions from or to them are unreliable.", "The remaining notes are on the crystal's structure and ground state.", "The ground state's moments on plutonium are the spins alone, without the orbital moments that spin–orbit coupling brings. The real moments on plutonium, and their order, may be quite different, or they may vanish.", "The magnetic order is undecided, since the lowest states are too close to rank with confidence.", "The gap depends on the order: in r²SCAN and on the same k-points, another state, with opposed spins and no net moment, has a gap that is 0.06 eV wider."]}, "run_times": {"this_property": ["HSE06 single point with band energies, 2 runs (12 atoms, 4×4×4 k-mesh, bands at 1 k-point, spin-polarised): 92 s to 1.7 min each on 16 vCPUs (Intel Xeon).", "PBEsol+U single point, 2 runs (12 atoms, 3×3×3 k-mesh, spin-polarised): 11 to 12 s each on 4 vCPUs (Intel Xeon).", "PBEsol+U search for the lowest filling of the orbitals (12 atoms, 3×3×3 k-mesh, spin-polarised, light settings): 85 s on 4 vCPUs (Intel Xeon).", "r²SCAN single point with independent-particle optics, 2 runs (12 atoms, 288 k-points, spin-polarised): 43 s (1 k-point for the optics, 28 empty bands) and 4.1 min (43 empty bands, k·p interpolation between the k-points) on 16 vCPUs (Intel Xeon).", "Together these used 2.3 vCPU-hours."]}}